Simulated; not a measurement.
{"material": "amorphous SiO₂/largely crystalline HfO₂ with an oxide layer of 75% Ta and 25% Nb", "family": "dipole layers between amorphous silica and largely crystalline hafnia", "design": {"dopant": "Ta", "codopant": "Nb", "share": 25}, "added_cations_1e14_per_cm2": {"Nb": 1.81, "Ta": 5.44}, "method": "Learned potentials made this structure. NEP89 quenched the two films, and PET-MAD relaxed them, and then, with every mass set to 25 u, melted the middle of the stack at 5000 K, held it at 3200 K for 4.5 ps, cooled it to 1400 K in 9 ps and then to 100 K, and relaxed it. r²SCAN at 500 eV (PAW, Γ point, dipole correction) then relaxed it for up to 12 steps, towards 0.12 eV/Å. Atoms tagged 0 stayed where the potentials put them, and those tagged 2 moved as one body. The undoped stacks' and crystalline oxides' values were calculated beforehand in the DFT code, with the same PAW files. A threshold shift is the vacuum step of a blank, which is the same stack with a layer of HfO₂, less this stack's.", "check_against_measurements": "This method missed its check: for six elements, differences between mean shifts were 0.32 V off, where 0.25 was allowed and predicting no change gives 0.44. That supports a large change's direction, and not its size. The other quantities are unchecked. No measured shift was compared for Nb.", "limits": "There is no silicon channel, gate metal or fixed charge, and the layer was put at the interface by hand. The potentials have no explicit long-range electrostatics. PET-MAD's energies favour large dipoles more than r²SCAN's do, so it probably exaggerates differences between layers. The slab's free faces can set its gap. The melt's height is fixed by an assumed volume for each oxide, which the added thickness mostly repeats.", "note": "This is one small glass. Its step scatters from glass to glass by 0.6 to 1.2 V, depending on the layer, so only the mean of many is a prediction. A state's shares are as the DFT code divides it among the atoms, and another division would give other shares.", "zero_of_the_shifts": "The blank only adds HfO₂ to HfO₂, which should shift nothing, yet its vacuum step lies 0.26 ± 0.05 V from that of the stack with no layer, for an unknown cause. So the zero of these shifts is unsure by about that much, and those from the blank were mostly more negative than the measured ones. This layer's mean shift is negative from the blank and positive from the stack with no layer, so the calculation doesn't show which way it moves a threshold.", "threshold_shift_of_all_cells_V": {"mean": -0.196, "standard_error": 0.076, "cells": 127, "mean_from_the_stack_with_no_layer": 0.067}, "r2SCAN": {"vacuum_step_hafnia_less_silica_eV": -1.938, "slab_gap_eV": 3.367, "highest_filled_state_shares": {"Si": 0.03, "O": 0.96, "Hf": 0.0, "Ta": 0.01, "Nb": 0.0}, "lowest_empty_state_shares": {"Si": 0.01, "O": 0.35, "Hf": 0.09, "Ta": 0.03, "Nb": 0.51}, "threshold_shift_V": -0.037, "largest_force_left_eV_per_angstrom": 0.075, "dopants": {"Nb": {"effective_coordination_number": 4.76, "oxygen_bond_angstrom": 1.915, "share_of_its_oxygens_on_Si": 0.4, "share_of_its_oxygens_on_Hf": 0.5}, "Ta": {"effective_coordination_number": 4.95, "oxygen_bond_angstrom": 1.933, "share_of_its_oxygens_on_Si": 0.36, "share_of_its_oxygens_on_Hf": 0.39}}, "Si_O_Si_bridges": 39, "oxygens_on_one_Si": 18, "O_O_bonds": 0}, "structure_from_the_learned_potentials": {"cell_angstrom": [10.5, 10.5, 30.0], "elements": "Si Si O O O Si O Si Si O O Si O O Si O O O O O O Si O O Si Si Si Si O O O Si O O O O Si O Si O O O O O Si O O O Si O O Si O Si O O Si O O O Si O Si O O O O O Si O Si O O O O Hf O Hf O Hf O O Hf O Hf Hf O O Hf O O O Hf O Hf O Hf O O O Hf O Hf O Hf Hf O Hf O O O O O O O O O O O O Hf O O O O Hf Hf O O Hf O O O Hf Hf Hf O Hf O O Hf O O O O O O O O O O O O O O O O O O O Ta O Nb Ta Ta Ta O O Nb O Ta Ta", "tags": "0110110001000111101101101011110110011101111111001001001110100000110001002121111122221222211212122111112211122121112121212212121212222122211122111111111111111111111111111111", "positions_angstrom": [[5.265, 9.789, 6.348], [7.393, 5.847, 9.354], [0.27, 8.461, 12.005], [4.364, 3.748, 6.753], [8.437, 5.27, 10.436], [0.239, 4.169, 17.712], [2.082, 4.79, 7.404], [4.171, 7.804, 8.361], [0.012, 1.104, 7.075], [2.264, 10.069, 12.47], [4.382, 6.175, 8.081], [0.307, 8.926, 6.083], [2.952, 1.602, 7.558], [3.304, 1.803, 12.893], [5.469, 9.527, 13.038], [2.642, 9.481, 16.329], [4.337, 9.446, 14.234], [5.263, 8.869, 7.726], [6.142, 2.328, 13.688], [8.371, 1.814, 12.679], [6.665, 4.502, 8.874], [0.9, 9.464, 13.048], [1.777, 2.935, 9.275], [0.81, 10.486, 6.187], [7.183, 2.918, 12.595], [8.231, 9.89, 6.32], [9.794, 7.498, 11.232], [4.984, 7.333, 10.956], [2.499, 4.162, 12.416], [7.77, 4.383, 13.057], [0.596, 0.721, 8.573], [3.095, 8.737, 14.974], [6.962, 3.231, 16.084], [3.448, 6.298, 5.712], [4.139, 8.991, 5.422], [5.522, 8.072, 12.283], [3.3, 0.599, 11.766], [6.702, 2.899, 11.048], [2.056, 1.378, 8.891], [8.504, 7.155, 12.197], [9.255, 8.235, 9.911], [7.532, 10.421, 16.198], [6.297, 6.761, 10.145], [3.769, 6.33, 11.294], [9.99, 4.855, 10.38], [4.589, 3.593, 15.26], [1.498, 8.148, 5.292], [10.365, 4.466, 8.88], [5.767, 2.488, 15.248], [6.758, 9.815, 5.662], [2.825, 8.132, 7.503], [5.794, 3.452, 9.81], [8.307, 6.558, 8.173], [2.994, 7.885, 5.895], [4.188, 8.267, 9.891], [2.924, 0.804, 10.181], [3.828, 4.806, 11.84], [8.932, 0.849, 6.712], [0.22, 6.207, 10.89], [9.318, 9.075, 5.394], [3.603, 5.219, 6.973], [0.397, 2.699, 6.964], [4.455, 2.186, 7.36], [5.073, 0.924, 6.522], [4.488, 4.021, 10.567], [10.205, 3.648, 11.401], [5.297, 2.321, 8.758], [10.45, 8.149, 7.502], [1.056, 3.74, 8.073], [1.568, 8.487, 14.235], [9.045, 8.014, 8.331], [8.076, 9.159, 7.753], [2.174, 5.65, 24.648], [9.03, 9.616, 21.043], [9.169, 5.65, 24.644], [7.404, 8.463, 20.319], [4.066, 5.576, 19.432], [3.997, 3.461, 20.166], [8.416, 7.87, 14.786], [7.172, 1.239, 20.397], [9.162, 2.841, 24.704], [2.168, 0.4, 24.654], [0.42, 1.692, 24.282], [0.424, 0.438, 22.698], [2.741, 1.643, 17.816], [9.176, 9.529, 23.184], [9.174, 0.402, 24.656], [0.419, 3.165, 22.896], [3.921, 6.94, 24.28], [9.966, 1.558, 20.342], [1.96, 7.051, 21.042], [5.671, 8.09, 24.707], [7.4, 5.184, 20.596], [5.667, 0.4, 24.64], [0.903, 9.022, 17.325], [7.429, 0.433, 22.698], [2.172, 4.278, 23.177], [8.699, 6.883, 20.649], [2.223, 9.736, 21.079], [7.644, 3.149, 19.939], [1.224, 6.181, 15.176], [5.783, 9.658, 21.115], [9.166, 4.276, 23.178], [7.407, 5.686, 22.698], [0.185, 6.634, 20.398], [3.977, 0.064, 20.409], [2.724, 1.728, 20.125], [5.664, 4.28, 23.181], [2.174, 2.842, 24.705], [6.736, 5.124, 18.594], [2.171, 8.092, 24.706], [2.488, 2.056, 15.849], [0.235, 8.388, 19.304], [5.296, 1.726, 20.638], [7.426, 8.411, 22.895], [5.634, 4.32, 21.146], [5.666, 5.648, 24.659], [4.266, 0.328, 18.406], [3.909, 0.431, 22.693], [1.273, 0.172, 18.51], [5.672, 9.522, 23.177], [5.664, 2.84, 24.705], [1.137, 7.143, 16.826], [3.922, 8.407, 22.887], [2.689, 4.861, 14.825], [3.916, 1.691, 24.274], [0.458, 3.252, 20.403], [3.918, 3.154, 22.88], [6.052, 6.886, 20.614], [7.42, 6.94, 24.282], [0.424, 8.411, 22.885], [0.426, 5.688, 22.693], [7.414, 3.16, 22.886], [0.407, 10.266, 20.343], [0.424, 6.944, 24.276], [2.173, 9.528, 23.179], [3.925, 5.684, 22.696], [3.86, 6.855, 20.872], [1.091, 2.95, 18.391], [5.26, 1.153, 16.002], [7.417, 1.694, 24.276], [9.176, 8.09, 24.708], [2.187, 4.113, 21.054], [4.002, 3.1, 18.264], [0.757, 2.579, 13.911], [9.197, 3.622, 17.701], [3.437, 7.134, 14.982], [5.404, 8.701, 17.152], [6.523, 6.082, 14.742], [7.151, 10.149, 19.075], [9.959, 5.836, 14.231], [0.322, 5.165, 19.033], [0.386, 0.885, 11.306], [6.949, 9.858, 13.617], [9.424, 4.428, 21.081], [0.63, 4.629, 16.284], [4.904, 5.996, 16.846], [10.133, 10.339, 13.672], [4.826, 0.025, 11.908], [4.208, 8.233, 19.414], [4.692, 5.563, 14.968], [9.949, 9.582, 16.201], [7.363, 3.458, 17.931], [10.214, 2.068, 12.386], [8.2, 6.137, 13.742], [8.578, 9.667, 14.816], [4.864, 5.033, 13.095], [7.176, 7.633, 18.503], [2.551, 2.977, 14.188], [6.657, 1.75, 18.268], [6.017, 10.442, 17.355], [5.407, 7.027, 18.348]]}, "structure_after_r2SCAN": {"cell_angstrom": [10.5, 10.5, 30.0], "elements": "Si Si O O O Si O Si Si O O Si O O Si O O O O O O Si O O Si Si Si Si O O O Si O O O O Si O Si O O O O O Si O O O Si O O Si O Si O O Si O O O Si O Si O O O O O Si O Si O O O O Hf O Hf O Hf O O Hf O Hf Hf O O Hf O O O Hf O Hf O Hf O O O Hf O Hf O Hf Hf O Hf O O O O O O O O O O O O Hf O O O O Hf Hf O O Hf O O O Hf Hf Hf O Hf O O Hf O O O O O O O O O O O O O O O O O O O Ta O Nb Ta Ta Ta O O Nb O Ta Ta", "tags": "0110110001000111101101101011110110011101111111001001001110100000110001002121111122221222211212122111112211122121112121212212121212222122211122111111111111111111111111111111", "positions_angstrom": [[5.265, 9.789, 6.348], [7.417, 5.832, 9.352], [0.428, 8.423, 11.939], [4.364, 3.748, 6.753], [8.457, 5.246, 10.436], [0.525, 4.113, 17.608], [2.082, 4.79, 7.404], [4.171, 7.804, 8.361], [0.012, 1.104, 7.075], [2.395, 10.082, 12.41], [4.382, 6.175, 8.081], [0.307, 8.926, 6.083], [2.952, 1.602, 7.558], [3.45, 1.829, 12.804], [5.598, 9.526, 12.973], [2.814, 9.476, 16.271], [4.487, 9.475, 14.188], [5.263, 8.869, 7.726], [6.265, 2.289, 13.657], [8.453, 1.746, 12.598], [6.665, 4.502, 8.874], [1.051, 9.438, 12.974], [1.779, 2.933, 9.275], [0.81, 10.486, 6.187], [7.29, 2.884, 12.549], [8.231, 9.89, 6.32], [9.897, 7.482, 11.2], [5.024, 7.333, 10.938], [2.559, 4.179, 12.388], [7.92, 4.326, 13.02], [0.596, 0.721, 8.573], [3.258, 8.732, 14.913], [7.186, 3.191, 16.006], [3.448, 6.298, 5.712], [4.139, 8.991, 5.422], [5.59, 8.06, 12.257], [3.434, 0.604, 11.701], [6.742, 2.887, 11.027], [2.056, 1.378, 8.891], [8.619, 7.153, 12.179], [9.315, 8.223, 9.903], [7.727, 10.461, 16.079], [6.33, 6.759, 10.134], [3.806, 6.341, 11.304], [10.006, 4.818, 10.387], [4.779, 3.598, 15.254], [1.498, 8.148, 5.292], [10.365, 4.466, 8.88], [5.933, 2.476, 15.222], [6.758, 9.815, 5.662], [2.825, 8.132, 7.503], [5.821, 3.442, 9.799], [8.307, 6.558, 8.173], [2.994, 7.885, 5.895], [4.207, 8.266, 9.891], [2.99, 0.814, 10.142], [3.902, 4.812, 11.82], [8.932, 0.849, 6.712], [0.27, 6.154, 10.881], [9.318, 9.075, 5.394], [3.603, 5.219, 6.973], [0.397, 2.699, 6.964], [4.455, 2.186, 7.36], [5.073, 0.924, 6.522], [4.515, 4.022, 10.538], [10.247, 3.594, 11.385], [5.297, 2.321, 8.758], [10.45, 8.149, 7.502], [1.056, 3.74, 8.073], [1.734, 8.481, 14.164], [9.045, 8.014, 8.331], [8.076, 9.159, 7.753], [2.493, 5.606, 24.55], [9.334, 9.587, 20.944], [9.488, 5.606, 24.546], [7.715, 8.427, 20.219], [4.369, 5.516, 19.367], [4.311, 3.41, 20.07], [8.543, 7.835, 14.749], [7.481, 1.219, 20.262], [9.482, 2.796, 24.606], [2.487, 0.355, 24.556], [0.739, 1.647, 24.184], [0.743, 0.394, 22.6], [3.022, 1.578, 17.704], [9.495, 9.485, 23.086], [9.493, 0.357, 24.558], [0.739, 3.12, 22.798], [4.24, 6.896, 24.182], [10.278, 1.527, 20.261], [2.252, 7.005, 20.945], [5.99, 8.046, 24.609], [7.707, 5.153, 20.494], [5.986, 0.355, 24.542], [1.065, 8.997, 17.241], [7.748, 0.388, 22.6], [2.491, 4.233, 23.079], [9.007, 6.853, 20.575], [2.53, 9.686, 20.984], [7.956, 3.13, 19.838], [1.403, 6.174, 15.083], [6.093, 9.618, 21.016], [9.486, 4.231, 23.08], [7.726, 5.642, 22.6], [0.48, 6.575, 20.299], [4.277, 0.028, 20.338], [3.012, 1.687, 20.043], [5.983, 4.236, 23.083], [2.493, 2.798, 24.607], [7.013, 5.085, 18.493], [2.49, 8.048, 24.608], [2.673, 2.051, 15.768], [0.505, 8.348, 19.226], [5.604, 1.689, 20.546], [7.745, 8.366, 22.797], [5.956, 4.282, 21.054], [5.986, 5.604, 24.561], [4.537, 0.259, 18.341], [4.228, 0.386, 22.595], [1.518, 0.148, 18.415], [5.991, 9.477, 23.079], [5.983, 2.796, 24.607], [1.317, 7.128, 16.73], [4.241, 8.362, 22.789], [2.872, 4.85, 14.749], [4.235, 1.646, 24.176], [0.777, 3.211, 20.298], [4.237, 3.11, 22.782], [6.362, 6.854, 20.519], [7.74, 6.895, 24.184], [0.743, 8.366, 22.787], [0.745, 5.643, 22.595], [7.733, 3.116, 22.788], [0.715, 10.229, 20.252], [0.743, 6.9, 24.178], [2.492, 9.484, 23.081], [4.245, 5.639, 22.598], [4.15, 6.803, 20.778], [1.386, 2.898, 18.283], [5.426, 1.156, 16.002], [7.736, 1.649, 24.178], [9.495, 8.046, 24.61], [2.498, 4.071, 20.961], [4.283, 3.027, 18.178], [0.879, 2.508, 13.838], [9.482, 3.572, 17.594], [3.602, 7.131, 14.924], [5.695, 8.658, 17.07], [6.673, 6.04, 14.671], [7.438, 10.103, 18.956], [10.113, 5.814, 14.186], [0.618, 5.116, 18.917], [0.474, 0.839, 11.215], [7.093, 9.823, 13.531], [9.749, 4.402, 20.977], [0.878, 4.587, 16.176], [5.119, 5.993, 16.783], [10.278, 10.315, 13.579], [4.955, 0.022, 11.84], [4.505, 8.173, 19.33], [4.84, 5.534, 14.916], [10.11, 9.541, 16.108], [7.647, 3.428, 17.824], [10.299, 1.984, 12.33], [8.347, 6.094, 13.698], [8.727, 9.626, 14.72], [4.988, 4.998, 13.033], [7.498, 7.582, 18.412], [2.652, 2.968, 14.106], [6.948, 1.718, 18.194], [6.264, 10.413, 17.298], [5.713, 6.999, 18.26]]}, "run_times": ["melt and quench of 2 cells with the learned potential PET-MAD, 64 runs (172 atoms): 3,466 to 6,627 s each on 4 vCPUs (AMD EPYC, Intel Xeon).", "r²SCAN relaxation, 128 runs (172 atoms): 137 to 808 s each on 16 vCPUs (AMD EPYC, Intel Xeon).", "HSE06 single point, 4 runs (172 atoms): 474 to 618 s each on 16 vCPUs (AMD EPYC)."]}